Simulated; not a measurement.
{"formula": "Ta6PtSn", "space_group": "Pm-3", "property": "plasma frequency and Fermi velocity", "method": {"name": "r²SCAN", "program": "The DFT code and BoltzTraP2 26.3.1", "known_error": "In our tests on 28 metals, its plasma frequencies missed the measured ones by 13% in the median and were mostly too high, most of all in the magnets Fe and FeSn, at 1.7 and 2.6 times the measured."}, "notes": ["BoltzTraP2 interpolated the bands from 589 irreducible k-points. The sums over the Fermi surface are at 300 K, without spin–orbit coupling. The plasma frequency is Drude's, unscreened. All electrons are taken to have one mean free path λ, which isn't calculated. Correlations that make electrons heavier are left out.", "These are the figures of the magnetic order that is given, and can change much with that order.", "The remaining notes are on the crystal's structure and ground state.", "r²SCAN puts grey tin, the reference for Sn, about 0.1 eV per atom too far below white tin, the metal (against the real difference in Mehl et al., arXiv:2010.07168). So a metal's formation energy can be about 0.1 eV too high for each Sn atom, as our fit to measured intermetallics also finds, with a wide scatter. That changes its energy above the hull only where elemental Sn is a competing phase."], "caution": "The crystal's structure or ground state is in some doubt; see the notes after the results.", "structure": {"cell": {"a": 5.229}, "sites": [["Ta", "6f", 0.2463, 0, 0.5], ["Pt", "1a", 0, 0, 0], ["Sn", "1b", 0.5, 0.5, 0.5]], "relaxed_in": "r²SCAN", "starting_structure": "a calculated one from the Open Quantum Materials Database"}, "values": {"plasma_frequency_eV": 2.94, "rms_fermi_velocity_1e5_m_per_s": 2.18, "resistivity_times_mean_free_path_1e-16_ohm_m2": 14.5, "spin_polarisation_of_current_percent": -12}, "ground_state": {"method": "r²SCAN", "program": "dft", "energy_above_hull_meV_per_atom": 58, "magnetic_order": "ferromagnetic", "kind_of_order_is_decided_in_this_method": false}, "notes_on_the_results": {"notes": ["The mean plasma frequency is 1.95 eV for the majority spin and 2.20 eV for the minority spin, which add in squares. In these sums the two spins have 0.80 and 0.44 states per eV and atom, with root-mean-square velocities of 1.80 and 2.74 × 10⁵ m/s. With one relaxation time, the current's spin polarisation is 12%, in favour of the minority spin.", "The remaining notes are on the crystal's structure and ground state.", "The magnetic order is undecided, since the lowest states are too close to rank with confidence. DFT often gives a metal weak moments that the real one lacks, so this one's may not be real.", "The moments vanish in a run with spin–orbit coupling, so the magnetic order that is given may exist only without it."]}, "run_times": {"this_property": ["r²SCAN single point with band energies, 7 runs (8 atoms, 686 k-points, spin-polarised): from 8 s (bands at 38 k-points) to 27 s (bands at 320 k-points) on 16 vCPUs (AMD EPYC), summing to 2.1 min.", "BoltzTraP2, band interpolation and Boltzmann transport, 4 runs (8 atoms, 12 bands): from 5 s (90 irreducible k-points) to 10 s (589 irreducible k-points) on 4 vCPUs (AMD EPYC), summing to 28 s.", "Together these used 36 vCPU-minutes."]}}